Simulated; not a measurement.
{"formula": "Na2NpO2F4", "space_group": "C2/m", "property": "band gap", "method": {"name": "HSE06, without phonons or spin–orbit coupling", "program": "dft", "known_error": "We have no test on such magnets, and in our tests on four magnetic dioxides of actinides HSE06 missed the measured gap by 0.3 eV on average."}, "notes": ["Whether the gap is direct is judged in the zone of the magnetic cell, which is twice as large as the crystal's primitive cell and folds its bands.", "Spin–orbit coupling, which is left out, splits a partly filled f shell, and may change this gap markedly.", "The remaining notes are on the crystal's structure and ground state.", "A partly filled 5f shell has several states in r²SCAN, and a calculation can end in one that is up to 0.1 eV per atom above the lowest, with another gap and another ranking of the magnetic orders.", "The ground state's moments on neptunium are the spins alone, without the orbital moments that spin–orbit coupling brings. The real moments on neptunium, and their order, may be quite different, or they may vanish.", "r²SCAN puts the filled 5f levels of neptunium too high and the empty ones too low, so the real gap may be much wider than r²SCAN's, as it was by 1.5 to 2 eV in our tests of three dioxides.", "r²SCAN can choose the wrong magnetic order, or give one to a crystal that really has none."], "caution": "The crystal's structure or ground state is in some doubt; see the notes after the results.", "values": {"band_gap_eV": 4.11, "gap_type": "direct", "least_direct_gap_eV": 4.11, "band_gap_with_spin_orbit_eV": null, "sizes_of_the_largest_moments_within_atomic_spheres_μB": {"Np": 0.81}}, "structure": {"cell": {"a": 10.192, "b": 6.2, "c": 4.162, "beta": 106.61}, "sites": [["Na", "4i", 0.3778, 0, 0.6364], ["Np", "2a", 0, 0, 0], ["O", "4i", 0.1415, 0, 0.371], ["F", "8j", 0.0903, 0.2851, 0.8311]], "relaxed_in": "r²SCAN", "starting_structure": "a calculated one from the Alexandria database"}, "ground_state": {"method": "r²SCAN", "program": "dft", "energy_above_hull_meV_per_atom": 28, "band_gap_eV": 1.56, "band_gap_with_spin_orbit_eV": 1.25, "magnetic_order": "antiferromagnetic", "kind_of_order_is_decided_in_this_method": false}, "notes_on_the_results": {"notes": ["HSE06 with spin–orbit coupling isn't set up here for magnets. The change that the coupling makes in r²SCAN would leave a gap of 3.80 eV, but what it does to this partly filled shell there needn't hold in HSE06.", "The remaining notes are on the crystal's structure and ground state.", "The magnetic order is undecided, since the lowest states are too close to rank with confidence.", "The gap depends on the order: in r²SCAN and on the same k-points, another state, with a net moment of 1.0 μB per formula unit, has a gap that is 0.10 eV narrower."]}, "run_times": {"this_property": ["HSE06 single point with band energies, 2 runs (18 atoms, 36 k-points, bands at 7 k-points, spin-polarised): 4.9 to 5.2 min each on 16 vCPUs (Intel Xeon).", "PBEsol+U single point, 2 runs (18 atoms, 12 k-points, spin-polarised): 20 to 21 s each on 4 vCPUs (Intel Xeon).", "PBEsol+U search for the lowest filling of the orbitals (18 atoms, 12 k-points, spin-polarised, light settings): 53 s on 4 vCPUs (Intel Xeon).", "Together these used 2.8 vCPU-hours."]}}